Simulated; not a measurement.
{"formula": "RbNaAuAs", "space_group": "P2_1/m", "property": "electric field gradients and quadrupole couplings", "method": {"name": "r²SCAN+rVV10", "program": "dft", "known_error": "These runs use's own PAW data, which differ from the ground state's."}, "notes": ["The gradients are for atoms at rest. Vzz is the tensor's principal value of largest size. A coupling is the size of eQVzz/h, for the isotope's tabulated quadrupole moment Q (Stone, IAEA, INDC(NDS)-0833, 2021).", "Spin–orbit coupling is left out, which can move the gradients at and beside Au. In our tests it moved some heavy elements' by next to nothing, and Bi's in Bi₂Se₃ by over half.", "The remaining notes are on the crystal's structure and ground state.", "With spin–orbit coupling a gap in r²SCAN+rVV10 is usually too narrow, so it needn't be nearer the real one than the gap without."], "caution": "Some of these results are doubtful; see the notes after them.", "structure": {"cell": {"a": 5.86, "b": 5.835, "c": 6.586, "beta": 105.74}, "sites": [["Rb", "2e", 0.4469, 0.25, 0.8282], ["Na", "2e", 0.8245, 0.25, 0.5185], ["Au", "2a", 0, 0, 0], ["As", "2e", 0.2249, 0.25, 0.2983]], "relaxed_in": "r²SCAN+rVV10", "starting_structure": "a calculated one from the Open Quantum Materials Database"}, "values": {"sites": {"Rb": {"Vzz_1e21_V_per_m2": -3.72, "asymmetry": 0.85, "isotope": "87Rb", "quadrupole_coupling_size_MHz": 12.0, "highest_NQR_line_MHz": 6.7}, "Na": {"Vzz_1e21_V_per_m2": 0.56, "asymmetry": 0.35, "isotope": "23Na", "quadrupole_coupling_size_MHz": 1.41, "highest_NQR_line_MHz": 0.72}, "Au": {"Vzz_1e21_V_per_m2": -48.0, "asymmetry": 0.49, "Vzz_axis": "towards a neighbouring As", "isotope": "197Au", "quadrupole_coupling_size_MHz": 635, "highest_NQR_line_MHz": 330}, "As": {"Vzz_1e21_V_per_m2": -9.14, "asymmetry": 0.34, "isotope": "75As", "quadrupole_coupling_size_MHz": 68.7, "highest_NQR_line_MHz": 35.0}}}, "ground_state": {"method": "r²SCAN+rVV10", "program": "dft", "energy_above_hull_meV_per_atom": 32, "magnetic_order": "none"}, "notes_on_the_results": {"notes": ["By Löwdin's projections in the DFT code, Au's d orbitals hold 9.74 electrons, and dxy + dx²−y² − (dxz + dyz)/2 − dz² is +0.17, with z along the axis of Vzz. These counts move charge from anions to cations, so they compare only between sites with like neighbours, and to about 0.03 electron. A positive imbalance makes Vzz more positive, but uneven p orbitals, which aren't counted, often outweigh it.", "The gradient at Au is less sure than the known error says. Those of linear gold(I) were 11 to 38% too small, and those of square-planar gold(III) up to 1.9 mm/s off, most of all where the measured one is near zero.", "Where the asymmetry is near 1, Vzz's sign and axis say little.", "The remaining notes are on the crystal's structure and ground state.", "At its size, the gap in r²SCAN+rVV10 is typically 20 to 40% too narrow, by our tests, and can be under half the real one."]}, "run_times": {"this_property": ["r²SCAN+rVV10 single point with electric field gradients (8 atoms, 200 k-points): 22 s on 4 vCPUs (Intel Xeon).", "r²SCAN+rVV10 single point (8 atoms, 200 k-points): 57 s on 4 vCPUs (Intel Xeon).", "Together these used 5.3 vCPU-minutes."]}}